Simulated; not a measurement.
{"material": "amorphous SiO₂ on Ga₂AsSb", "family": "amorphous insulators on silicon, germanium and other cubic channels", "design": {"channel": "Ga2AsSb", "host": "Si", "guest": null, "share": 0.1, "nitrogen": 0}, "what": "one periodic stack of amorphous SiO₂ and Ga₂AsSb(001), with two interfaces", "formula": "Ga48As20O118Sb20Si53", "method": "A stack is periodic, with two abrupt interfaces on Ga₂AsSb(001), and has no native oxide, interlayer, hydrogen or fixed charge. Both of the channel's faces end in Ga. The insulator has just enough extra anions to take the electrons of the faces' cut bonds. The channel is an unstrained, ordered cell of eight atoms, and not a random alloy. The insulator was melted and quenched between the faces by the learned potential PET-MAD, with every mass set to 25 u, under restraints that keep the channel whole, its back bonds free of anions, the anions apart and the film unpolarised. Then r²SCAN relaxed it for up to about eight steps at one k-point, with the channel's inner planes held, and lined up the two sides by the potentials at their atoms. The insulator's edges are medians over 6 cells of the glass alone, which PET-MAD quenched and r²SCAN relaxed. They are from PBE0 with 1/ε∞ of exact exchange, in one snapshot of PET-MAD's zero-point and 300 K vibrations. The channel's edges are HSE06's at r²SCAN's lattice, with the valence edge raised as spin–orbit coupling raises r²SCAN's. The code is our DFT code, but for the channel's lattice and spin–orbit shift and the glass's ε∞, which are VASP's.", "check_against_measurements": {"summary": "This method failed its check, against internal photoemission from one group on 12 channels and photoemission from seven groups on silicon. Between channels, a change in the insulator's conduction edge over the channel's valence edge was 0.68 eV off (root mean square), where 0.5 was allowed and predicting no change gives 0.70. A change of insulator was 0.69 eV off for electrons, against 0.64, and 0.87 for holes, against 0.92. Without silica, both were about twice as far off as predicting no change. Against internal photoemission, the conduction edges of insulators other than silica lay 0.5 eV too low on silicon, on average, and 0.5 eV too high on germanium. Barriers for holes were 0.7 eV too high on average, and Al₂O₃'s and HfO₂'s on silicon 0.9 to 2.3 eV too high. Nine of the alloy channels weren't compared, SiGe among them. The channel's gap, which the barrier for electrons subtracts, is unchecked, as are the density, the permittivity and the bonds.", "properties": {}}, "caveats": ["The potential feels no long-range field, and it sets where the ions near the interface end up, and so the interface's dipole. Melting eight pairs again in r²SCAN moved their mean barriers by up to 0.7 eV, and the standard errors leave that out.", "A stack has a gap if r²SCAN gives it over 0.3 eV at its one k-point. The others are averaged in, and the mean is unsound if they are the majority.", "By our own rule, a cell is partly crystallised if its cations' strongest Bragg peak is over half a perfect crystal's. Glassy ones have 0.15 to 0.4 of it, and some lie between.", "The hybrid's gaps of these glasses can miss those of real films by about 2 eV either way. Silica's is 9.9 eV against a measured 8.9 (Afanas'ev and Stesmans, 2000)."], "this_stack": {"electron_barrier_ev": 2.506, "hole_barrier_ev": 6.919, "r2scan_gap_at_one_k_point_ev": 1.268}, "mean_of_all_stacks": {"electron_barrier_ev": 3.805, "hole_barrier_ev": 5.62, "percent_with_a_gap": 80.0}, "partly_crystallised": false, "strongest_bragg_peak_of_the_cations": 0.214, "mean_atom_of_the_channel_faces": {"bonds_to_insulator_anions": 1.875, "bonds_to_insulator_cations": 0.125, "bonds_along_the_face": 0.0, "share_with_under_four_bonds": 0.125}, "largest_force_left_ev_angstrom": 0.131, "quench_ps": 13.8, "structure_from_learned_potential": {"lattice_angstrom": [[11.814, 0.0, 0.0], [0.0, 11.814, 0.0], [0.0, 0.0, 33.928]], "sites_fractional": [["Ga", 0.0016, 0.9691, 0.4323], ["Ga", 0.2636, 0.256, 0.4324], ["Ga", 0.0352, 0.4758, 0.4352], ["Ga", 0.2608, 0.7611, 0.4316], ["Ga", 0.5205, 0.0038, 0.4315], ["Ga", 0.6987, 0.2171, 0.4344], ["Ga", 0.4822, 0.4596, 0.4444], ["Ga", 0.7523, 0.7768, 0.4448], ["As", 0.1336, 0.3634, 0.3867], ["Sb", 0.3806, 0.1216, 0.3885], ["As", 0.128, 0.8672, 0.389], ["Sb", 0.3754, 0.6101, 0.3928], ["As", 0.6153, 0.3706, 0.3929], ["Sb", 0.8761, 0.1242, 0.3963], ["As", 0.6285, 0.8658, 0.3922], ["Sb", 0.8831, 0.6257, 0.4019], ["Ga", 0.0054, 0.2446, 0.3484], ["Ga", 0.2401, 0.0024, 0.3471], ["Ga", 0.0016, 0.7403, 0.3491], ["Ga", 0.2391, 0.5013, 0.3468], ["Ga", 0.5096, 0.2505, 0.3468], ["Ga", 0.7428, 0.9988, 0.3503], ["Ga", 0.507, 0.744, 0.3498], ["Ga", 0.7442, 0.5029, 0.353], ["As", 0.125, 0.125, 0.3047], ["Sb", 0.375, 0.375, 0.3047], ["As", 0.125, 0.625, 0.3047], ["Sb", 0.375, 0.875, 0.3047], ["As", 0.625, 0.125, 0.3047], ["Sb", 0.875, 0.375, 0.3047], ["As", 0.625, 0.625, 0.3047], ["Sb", 0.875, 0.875, 0.3047], ["Ga", 0.0087, 0.0, 0.2611], ["Ga", 0.2413, 0.25, 0.2611], ["Ga", 0.0087, 0.5, 0.2611], ["Ga", 0.2413, 0.75, 0.2611], ["Ga", 0.5087, 0.0, 0.2611], ["Ga", 0.7413, 0.25, 0.2611], ["Ga", 0.5087, 0.5, 0.2611], ["Ga", 0.7413, 0.75, 0.2611], ["As", 0.125, 0.375, 0.2176], ["Sb", 0.375, 0.125, 0.2176], ["As", 0.125, 0.875, 0.2176], ["Sb", 0.375, 0.625, 0.2176], ["As", 0.625, 0.375, 0.2176], ["Sb", 0.875, 0.125, 0.2176], ["As", 0.625, 0.875, 0.2176], ["Sb", 0.875, 0.625, 0.2176], ["Ga", 0.0087, 0.25, 0.1741], ["Ga", 0.2413, 0.0, 0.1741], ["Ga", 0.0087, 0.75, 0.1741], ["Ga", 0.2413, 0.5, 0.1741], ["Ga", 0.5087, 0.25, 0.1741], ["Ga", 0.7413, 0.0, 0.1741], ["Ga", 0.5087, 0.75, 0.1741], ["Ga", 0.7413, 0.5, 0.1741], ["As", 0.125, 0.125, 0.1306], ["Sb", 0.375, 0.375, 0.1306], ["As", 0.125, 0.625, 0.1306], ["Sb", 0.375, 0.875, 0.1306], ["As", 0.625, 0.125, 0.1306], ["Sb", 0.875, 0.375, 0.1306], ["As", 0.625, 0.625, 0.1306], ["Sb", 0.875, 0.875, 0.1306], ["Ga", 0.0183, 0.9931, 0.0914], ["Ga", 0.2374, 0.2559, 0.0848], ["Ga", 0.0148, 0.5006, 0.0828], ["Ga", 0.2384, 0.7495, 0.0846], ["Ga", 0.5027, 0.0062, 0.0882], ["Ga", 0.7312, 0.2607, 0.0889], ["Ga", 0.4987, 0.5125, 0.0871], ["Ga", 0.7454, 0.7397, 0.0853], ["As", 0.1276, 0.3744, 0.036], ["Sb", 0.3766, 0.134, 0.0432], ["As", 0.1253, 0.8874, 0.0415], ["Sb", 0.3621, 0.6199, 0.0378], ["As", 0.6159, 0.3869, 0.0469], ["Sb", 0.8846, 0.1331, 0.0575], ["As", 0.6116, 0.8699, 0.0496], ["Sb", 0.8649, 0.6025, 0.0367], ["Ga", 0.0024, 0.2277, 0.0017], ["Ga", 0.2154, 0.0502, 0.9982], ["Ga", 0.9591, 0.789, 0.0147], ["Ga", 0.2876, 0.4572, 0.9861], ["Ga", 0.5, 0.2772, 0.0005], ["Ga", 0.7575, 0.9881, 0.0246], ["Ga", 0.5229, 0.7315, 0.0023], ["Ga", 0.6735, 0.5041, 0.99], ["O", 0.3205, 0.9962, 0.964], ["O", 0.7695, 0.5613, 0.7164], ["Si", 0.3845, 0.8665, 0.499], ["O", 0.3467, 0.8187, 0.7572], ["Si", 0.3396, 0.9372, 0.7347], ["Si", 0.3765, 0.9058, 0.6419], ["O", 0.886, 0.1484, 0.5794], ["Si", 0.8026, 0.8854, 0.5843], ["O", 0.913, 0.681, 0.7786], ["Si", 0.582, 0.0021, 0.6078], ["O", 0.3555, 0.9258, 0.5416], ["O", 0.9558, 0.9529, 0.724], ["Si", 0.248, 0.4401, 0.4939], ["O", 0.4547, 0.681, 0.8116], ["O", 0.0986, 0.1291, 0.9786], ["Si", 0.704, 0.2566, 0.8758], ["O", 0.3712, 0.9331, 0.689], ["Si", 0.4443, 0.1499, 0.7835], ["O", 0.6425, 0.0801, 0.6422], ["O", 0.8476, 0.8816, 0.9888], ["O", 0.7686, 0.1999, 0.9123], ["O", 0.6266, 0.234, 0.9728], ["O", 0.8717, 0.9557, 0.6194], ["Si", 0.8447, 0.6798, 0.8697], ["O", 0.3708, 0.6846, 0.5681], ["O", 0.0834, 0.1697, 0.6936], ["O", 0.5251, 0.6056, 0.4574], ["O", 0.7599, 0.6092, 0.8965], ["O", 0.8491, 0.4723, 0.7833], ["Si", 0.2507, 0.5975, 0.9022], ["O", 0.6958, 0.7143, 0.4896], ["O", 0.5437, 0.7717, 0.8768], ["Si", 0.0743, 0.8978, 0.7376], ["O", 0.0701, 0.5185, 0.7955], ["Si", 0.1817, 0.1368, 0.7242], ["O", 0.0528, 0.0928, 0.6264], ["O", 0.6525, 0.6504, 0.0], ["Si", 0.201, 0.2007, 0.5204], ["O", 0.7228, 0.3921, 0.8717], ["O", 0.599, 0.4493, 0.6289], ["O", 0.7374, 0.0502, 0.9693], ["O", 0.4957, 0.0705, 0.5793], ["Si", 0.3273, 0.5427, 0.7012], ["O", 0.7523, 0.022, 0.7098], ["O", 0.0471, 0.7146, 0.6486], ["O", 0.8755, 0.9726, 0.9169], ["O", 0.7505, 0.1907, 0.8368], ["Si", 0.2953, 0.322, 0.8197], ["O", 0.8491, 0.5857, 0.6467], ["Si", 0.2695, 0.7149, 0.5969], ["O", 0.1395, 0.5024, 0.4749], ["Si", 0.5671, 0.6726, 0.4962], ["O", 0.6423, 0.3602, 0.5573], ["O", 0.6921, 0.8505, 0.9305], ["O", 0.3847, 0.6016, 0.7398], ["O", 0.2121, 0.6104, 0.6916], ["O", 0.8601, 0.251, 0.9782], ["O", 0.5111, 0.9642, 0.9188], ["O", 0.8716, 0.8931, 0.5434], ["Si", 0.8392, 0.6299, 0.6019], ["O", 0.5599, 0.1995, 0.7637], ["O", 0.4611, 0.1137, 0.8288], ["Si", 0.3104, 0.2989, 0.6764], ["O", 0.7908, 0.7572, 0.5992], ["O", 0.3289, 0.3883, 0.4573], ["O", 0.6804, 0.9454, 0.5813], ["O", 0.6137, 0.1061, 0.4525], ["Si", 0.0959, 0.2088, 0.6479], ["O", 0.4237, 0.3254, 0.651], ["O", 0.1354, 0.0565, 0.8291], ["O", 0.4884, 0.765, 0.9518], ["O", 0.3779, 0.1282, 0.9023], ["O", 0.3786, 0.3065, 0.8565], ["O", 0.151, 0.7776, 0.5814], ["Si", 0.0792, 0.6765, 0.6039], ["Si", 0.0882, 0.928, 0.8281], ["O", 0.4922, 0.7844, 0.505], ["O", 0.3984, 0.0387, 0.7585], ["O", 0.1736, 0.5574, 0.8641], ["Si", 0.7489, 0.1941, 0.9594], ["O", 0.9242, 0.3786, 0.4533], ["O", 0.2375, 0.661, 0.7953], ["O", 0.7641, 0.4684, 0.5042], ["O", 0.7362, 0.2803, 0.4859], ["Si", 0.9424, 0.5612, 0.8013], ["Si", 0.4625, 0.4494, 0.6328], ["O", 0.4163, 0.544, 0.6641], ["O", 0.1952, 0.5989, 0.6084], ["O", 0.2423, 0.5123, 0.9381], ["O", 0.1697, 0.2758, 0.8313], ["Si", 0.7853, 0.9325, 0.9489], ["O", 0.5705, 0.5504, 0.8656], ["Si", 0.0895, 0.6674, 0.6909], ["Si", 0.719, 0.1192, 0.6786], ["Si", 0.901, 0.9532, 0.5013], ["O", 0.417, 0.4736, 0.5886], ["O", 0.3152, 0.0002, 0.6138], ["O", 0.8715, 0.3914, 0.6861], ["O", 0.5102, 0.9051, 0.6307], ["O", 0.4027, 0.3646, 0.9738], ["O", 0.1935, 0.9879, 0.7285], ["O", 0.0868, 0.905, 0.9153], ["O", 0.1344, 0.175, 0.7653], ["Si", 0.9188, 0.0818, 0.6183], ["O", 0.2816, 0.4512, 0.8062], ["O", 0.9231, 0.5866, 0.8475], ["O", 0.7866, 0.2413, 0.7638], ["Si", 0.6713, 0.5037, 0.8946], ["O", 0.8378, 0.0412, 0.7838], ["Si", 0.448, 0.193, 0.8688], ["O", 0.2948, 0.1399, 0.5492], ["O", 0.3193, 0.7837, 0.6346], ["O", 0.9667, 0.6291, 0.5829], ["Si", 0.8352, 0.1701, 0.801], ["Si", 0.7878, 0.7347, 0.7884], ["O", 0.8455, 0.164, 0.6554], ["O", 0.9662, 0.9291, 0.8493], ["O", 0.299, 0.1868, 0.7059], ["O", 0.6451, 0.4683, 0.9392], ["Si", 0.9631, 0.8908, 0.8952], ["O", 0.784, 0.7589, 0.8355], ["Si", 0.8291, 0.964, 0.7449], ["Si", 0.8739, 0.5308, 0.6888], ["O", 0.6733, 0.2333, 0.6993], ["Si", 0.486, 0.6572, 0.859], ["O", 0.2763, 0.7949, 0.4825], ["Si", 0.3793, 0.0029, 0.9221], ["Si", 0.6926, 0.4272, 0.595], ["Si", 0.1895, 0.5485, 0.8172], ["O", 0.9202, 0.7609, 0.8979], ["O", 0.207, 0.1729, 0.4739], ["O", 0.6936, 0.6338, 0.7804], ["O", 0.7761, 0.8442, 0.7592], ["O", 0.8806, 0.0902, 0.5072], ["Si", 0.8732, 0.3108, 0.6483], ["O", 0.2168, 0.2674, 0.6421], ["O", 0.1661, 0.8345, 0.8488], ["O", 0.543, 0.588, 0.5347], ["Si", 0.3627, 0.0366, 0.5693], ["O", 0.3108, 0.9143, 0.8944], ["O", 0.7537, 0.5429, 0.5811], ["O", 0.3727, 0.6237, 0.8824], ["Si", 0.654, 0.3816, 0.5102], ["O", 0.0748, 0.8865, 0.7836], ["O", 0.5717, 0.231, 0.8814], ["O", 0.5378, 0.3844, 0.4882], ["O", 0.6483, 0.4092, 0.7535], ["O", 0.7872, 0.3454, 0.615], ["Si", 0.097, 0.1775, 0.8114], ["O", 0.1024, 0.7811, 0.7173], ["O", 0.2032, 0.7206, 0.9163], ["O", 0.4148, 0.9608, 0.4669], ["Si", 0.3604, 0.6888, 0.7769], ["Si", 0.6641, 0.2735, 0.7462], ["O", 0.3303, 0.5248, 0.5178], ["O", 0.0296, 0.9444, 0.4846], ["Si", 0.4167, 0.5632, 0.552], ["O", 0.3492, 0.2492, 0.783], ["O", 0.0029, 0.3021, 0.6345], ["O", 0.8317, 0.9037, 0.4633], ["O", 0.9185, 0.3085, 0.5277], ["Si", 0.5572, 0.8344, 0.9195], ["O", 0.289, 0.4084, 0.7045], ["Si", 0.7357, 0.5157, 0.7599], ["O", 0.0792, 0.1604, 0.5387], ["O", 0.9634, 0.203, 0.8132], ["Si", 0.1973, 0.842, 0.8959], ["Si", 0.9444, 0.1768, 0.5368], ["O", 0.9947, 0.5762, 0.7052], ["Si", 0.8508, 0.3662, 0.4915], ["O", 0.2138, 0.3377, 0.5238]]}, "structure_after_r2scan": {"lattice_angstrom": [[11.814, 0.0, 0.0], [0.0, 11.814, 0.0], [0.0, 0.0, 33.928]], "sites_fractional": [["Ga", 0.0151, 0.974, 0.4296], ["Ga", 0.2605, 0.2585, 0.4305], ["Ga", 0.0359, 0.4804, 0.4346], ["Ga", 0.2602, 0.7668, 0.429], ["Ga", 0.5264, 0.0062, 0.4329], ["Ga", 0.7073, 0.2191, 0.4306], ["Ga", 0.4875, 0.4602, 0.4412], ["Ga", 0.7524, 0.7797, 0.445], ["As", 0.1318, 0.3654, 0.386], ["Sb", 0.3824, 0.1208, 0.3905], ["As", 0.1324, 0.8695, 0.3856], ["Sb", 0.3743, 0.6098, 0.3939], ["As", 0.6188, 0.3704, 0.391], ["Sb", 0.881, 0.1223, 0.3956], ["As", 0.6271, 0.8646, 0.3927], ["Sb", 0.8853, 0.6299, 0.4032], ["Ga", 0.0052, 0.2444, 0.3474], ["Ga", 0.246, 0.0074, 0.346], ["Ga", 0.0006, 0.7399, 0.3484], ["Ga", 0.2402, 0.5023, 0.3465], ["Ga", 0.5089, 0.2488, 0.3465], ["Ga", 0.7421, 0.9972, 0.3502], ["Ga", 0.5058, 0.7436, 0.3497], ["Ga", 0.7469, 0.505, 0.3527], ["As", 0.125, 0.125, 0.3047], ["Sb", 0.375, 0.375, 0.3047], ["As", 0.125, 0.625, 0.3047], ["Sb", 0.375, 0.875, 0.3047], ["As", 0.625, 0.125, 0.3047], ["Sb", 0.875, 0.375, 0.3047], ["As", 0.625, 0.625, 0.3047], ["Sb", 0.875, 0.875, 0.3047], ["Ga", 0.0087, 0.0, 0.2611], ["Ga", 0.2413, 0.25, 0.2611], ["Ga", 0.0087, 0.5, 0.2611], ["Ga", 0.2413, 0.75, 0.2611], ["Ga", 0.5087, 0.0, 0.2611], ["Ga", 0.7413, 0.25, 0.2611], ["Ga", 0.5087, 0.5, 0.2611], ["Ga", 0.7413, 0.75, 0.2611], ["As", 0.125, 0.375, 0.2176], ["Sb", 0.375, 0.125, 0.2176], ["As", 0.125, 0.875, 0.2176], ["Sb", 0.375, 0.625, 0.2176], ["As", 0.625, 0.375, 0.2176], ["Sb", 0.875, 0.125, 0.2176], ["As", 0.625, 0.875, 0.2176], ["Sb", 0.875, 0.625, 0.2176], ["Ga", 0.0087, 0.25, 0.1741], ["Ga", 0.2413, 0.0, 0.1741], ["Ga", 0.0087, 0.75, 0.1741], ["Ga", 0.2413, 0.5, 0.1741], ["Ga", 0.5087, 0.25, 0.1741], ["Ga", 0.7413, 0.0, 0.1741], ["Ga", 0.5087, 0.75, 0.1741], ["Ga", 0.7413, 0.5, 0.1741], ["As", 0.125, 0.125, 0.1306], ["Sb", 0.375, 0.375, 0.1306], ["As", 0.125, 0.625, 0.1306], ["Sb", 0.375, 0.875, 0.1306], ["As", 0.625, 0.125, 0.1306], ["Sb", 0.875, 0.375, 0.1306], ["As", 0.625, 0.625, 0.1306], ["Sb", 0.875, 0.875, 0.1306], ["Ga", 0.0169, 0.9944, 0.0912], ["Ga", 0.2384, 0.255, 0.0843], ["Ga", 0.0135, 0.5007, 0.0822], ["Ga", 0.2372, 0.7497, 0.0846], ["Ga", 0.5018, 0.0062, 0.0882], ["Ga", 0.7327, 0.259, 0.0893], ["Ga", 0.4981, 0.5118, 0.0864], ["Ga", 0.7445, 0.7399, 0.0854], ["As", 0.1256, 0.3719, 0.0352], ["Sb", 0.3772, 0.1323, 0.0422], ["As", 0.1259, 0.8894, 0.0408], ["Sb", 0.3574, 0.6179, 0.0371], ["As", 0.6179, 0.3858, 0.0464], ["Sb", 0.8817, 0.1307, 0.0561], ["As", 0.6099, 0.8687, 0.0487], ["Sb", 0.8638, 0.6037, 0.0354], ["Ga", 0.9991, 0.2252, 0.0011], ["Ga", 0.2148, 0.0508, 0.9975], ["Ga", 0.9602, 0.7901, 0.0147], ["Ga", 0.2848, 0.4536, 0.9857], ["Ga", 0.5002, 0.2771, 0.0007], ["Ga", 0.7561, 0.9857, 0.0238], ["Ga", 0.5155, 0.7318, 0.0021], ["Ga", 0.6777, 0.5046, 0.9899], ["O", 0.3171, 0.005, 0.9604], ["O", 0.7769, 0.5551, 0.7109], ["Si", 0.3903, 0.8698, 0.4982], ["O", 0.3458, 0.817, 0.7554], ["Si", 0.339, 0.9345, 0.7322], ["Si", 0.3768, 0.9069, 0.6391], ["O", 0.8875, 0.1452, 0.5764], ["Si", 0.8057, 0.8819, 0.5807], ["O", 0.913, 0.6771, 0.7741], ["Si", 0.5843, 0.9985, 0.6047], ["O", 0.3597, 0.9152, 0.5435], ["O", 0.9569, 0.9564, 0.7227], ["Si", 0.2515, 0.4399, 0.4922], ["O", 0.4537, 0.6786, 0.8098], ["O", 0.0971, 0.1282, 0.9778], ["Si", 0.7023, 0.2537, 0.8743], ["O", 0.3678, 0.9298, 0.6865], ["Si", 0.4468, 0.1484, 0.779], ["O", 0.6474, 0.0781, 0.6384], ["O", 0.8469, 0.8791, 0.987], ["O", 0.7674, 0.198, 0.9105], ["O", 0.625, 0.2322, 0.9714], ["O", 0.8725, 0.9517, 0.6168], ["Si", 0.8413, 0.6761, 0.8651], ["O", 0.3811, 0.6823, 0.5678], ["O", 0.0858, 0.1654, 0.6882], ["O", 0.5555, 0.5964, 0.4549], ["O", 0.7578, 0.6062, 0.8924], ["O", 0.8501, 0.4689, 0.7788], ["Si", 0.247, 0.5906, 0.9], ["O", 0.6965, 0.7275, 0.4922], ["O", 0.5403, 0.768, 0.8763], ["Si", 0.0745, 0.8968, 0.7345], ["O", 0.0698, 0.5145, 0.792], ["Si", 0.1816, 0.1377, 0.7201], ["O", 0.0573, 0.0855, 0.6218], ["O", 0.6414, 0.6482, 0.9975], ["Si", 0.204, 0.2026, 0.5187], ["O", 0.7179, 0.3893, 0.8696], ["O", 0.6034, 0.4472, 0.6262], ["O", 0.7381, 0.0494, 0.9676], ["O", 0.4988, 0.0685, 0.5768], ["Si", 0.3296, 0.5434, 0.6975], ["O", 0.7544, 0.0203, 0.7063], ["O", 0.0507, 0.7129, 0.6426], ["O", 0.8709, 0.9672, 0.9139], ["O", 0.7493, 0.19, 0.8346], ["Si", 0.2959, 0.3171, 0.816], ["O", 0.8584, 0.5797, 0.6415], ["Si", 0.2738, 0.7159, 0.5929], ["O", 0.1406, 0.5019, 0.4751], ["Si", 0.5738, 0.6692, 0.4941], ["O", 0.6436, 0.3555, 0.5546], ["O", 0.6878, 0.8494, 0.9299], ["O", 0.385, 0.6006, 0.737], ["O", 0.2167, 0.615, 0.688], ["O", 0.8584, 0.2514, 0.976], ["O", 0.5075, 0.9639, 0.9155], ["O", 0.8766, 0.8969, 0.541], ["Si", 0.8451, 0.6252, 0.5969], ["O", 0.5604, 0.1981, 0.7581], ["O", 0.4679, 0.1131, 0.8241], ["Si", 0.3114, 0.2991, 0.6725], ["O", 0.7979, 0.7528, 0.5954], ["O", 0.329, 0.3866, 0.456], ["O", 0.6813, 0.9378, 0.5792], ["O", 0.6221, 0.1112, 0.4498], ["Si", 0.1005, 0.203, 0.6422], ["O", 0.4269, 0.3253, 0.6486], ["O", 0.137, 0.0493, 0.8215], ["O", 0.4807, 0.7707, 0.9515], ["O", 0.3712, 0.1208, 0.8951], ["O", 0.3811, 0.3033, 0.8522], ["O", 0.1556, 0.7759, 0.5761], ["Si", 0.0839, 0.6742, 0.5979], ["Si", 0.0878, 0.9217, 0.8241], ["O", 0.4774, 0.7651, 0.5002], ["O", 0.4004, 0.0365, 0.7548], ["O", 0.172, 0.5487, 0.8611], ["Si", 0.7475, 0.1933, 0.958], ["O", 0.9286, 0.38, 0.4533], ["O", 0.2372, 0.6562, 0.7927], ["O", 0.7616, 0.4687, 0.5021], ["O", 0.738, 0.2799, 0.484], ["Si", 0.9424, 0.5579, 0.7972], ["Si", 0.4669, 0.4484, 0.6297], ["O", 0.4216, 0.5431, 0.6615], ["O", 0.1999, 0.5987, 0.6041], ["O", 0.2425, 0.5068, 0.9361], ["O", 0.1715, 0.268, 0.8278], ["Si", 0.7835, 0.9306, 0.9477], ["O", 0.5662, 0.5472, 0.8644], ["Si", 0.0933, 0.6697, 0.6852], ["Si", 0.7247, 0.117, 0.6744], ["Si", 0.9008, 0.9549, 0.4975], ["O", 0.4201, 0.471, 0.5858], ["O", 0.3182, 0.0052, 0.6124], ["O", 0.8844, 0.3867, 0.6817], ["O", 0.5113, 0.9056, 0.6294], ["O", 0.3997, 0.361, 0.9737], ["O", 0.1934, 0.9885, 0.7269], ["O", 0.0829, 0.9003, 0.9118], ["O", 0.1306, 0.1793, 0.7603], ["Si", 0.923, 0.0759, 0.6141], ["O", 0.28, 0.4459, 0.8024], ["O", 0.921, 0.5836, 0.843], ["O", 0.7872, 0.2375, 0.7612], ["Si", 0.6683, 0.501, 0.8932], ["O", 0.8313, 0.0369, 0.7817], ["Si", 0.4486, 0.1885, 0.8648], ["O", 0.2978, 0.1355, 0.5462], ["O", 0.3175, 0.7865, 0.6312], ["O", 0.9719, 0.624, 0.5774], ["Si", 0.8332, 0.1662, 0.7989], ["Si", 0.7875, 0.7306, 0.7832], ["O", 0.851, 0.1601, 0.6521], ["O", 0.9666, 0.9288, 0.8457], ["O", 0.2993, 0.1881, 0.7025], ["O", 0.6477, 0.4684, 0.9382], ["Si", 0.9592, 0.8884, 0.8916], ["O", 0.7808, 0.7536, 0.8302], ["Si", 0.8281, 0.963, 0.7421], ["Si", 0.8828, 0.5263, 0.6836], ["O", 0.6803, 0.2316, 0.6951], ["Si", 0.483, 0.6549, 0.8578], ["O", 0.2754, 0.825, 0.4771], ["Si", 0.375, 0.0006, 0.9187], ["Si", 0.6949, 0.4232, 0.5914], ["Si", 0.1888, 0.5431, 0.8143], ["O", 0.917, 0.7581, 0.8925], ["O", 0.2021, 0.1751, 0.4725], ["O", 0.6943, 0.6301, 0.7738], ["O", 0.7763, 0.841, 0.7545], ["O", 0.892, 0.0932, 0.5038], ["Si", 0.8791, 0.3061, 0.6438], ["O", 0.2205, 0.2646, 0.6379], ["O", 0.1656, 0.8303, 0.8458], ["O", 0.5494, 0.5842, 0.533], ["Si", 0.3657, 0.0341, 0.5668], ["O", 0.3082, 0.9048, 0.8933], ["O", 0.7574, 0.5381, 0.5778], ["O", 0.3674, 0.6219, 0.8795], ["Si", 0.6532, 0.3787, 0.507], ["O", 0.0755, 0.8735, 0.7801], ["O", 0.5704, 0.2247, 0.8798], ["O", 0.5354, 0.3817, 0.4863], ["O", 0.6512, 0.4062, 0.7481], ["O", 0.7889, 0.3413, 0.6122], ["Si", 0.0968, 0.1729, 0.8068], ["O", 0.1023, 0.7863, 0.7106], ["O", 0.1948, 0.7131, 0.913], ["O", 0.4456, 0.9756, 0.4769], ["Si", 0.3601, 0.686, 0.7747], ["Si", 0.6672, 0.2703, 0.7418], ["O", 0.3338, 0.5281, 0.5154], ["O", 0.0281, 0.9348, 0.4812], ["Si", 0.4223, 0.5619, 0.5492], ["O", 0.35, 0.2458, 0.779], ["O", 0.0072, 0.2957, 0.6287], ["O", 0.8196, 0.912, 0.4629], ["O", 0.9159, 0.3112, 0.5273], ["Si", 0.5529, 0.834, 0.9188], ["O", 0.2874, 0.4099, 0.6999], ["Si", 0.7389, 0.512, 0.7541], ["O", 0.0831, 0.1681, 0.5395], ["O", 0.963, 0.1957, 0.8103], ["Si", 0.1933, 0.8355, 0.8933], ["Si", 0.9484, 0.1801, 0.5344], ["O", 0.001, 0.5771, 0.7005], ["Si", 0.8503, 0.3673, 0.49], ["O", 0.2224, 0.3386, 0.5236]]}, "definitions": "The barrier for holes is the channel's valence edge less the insulator's, and that for electrons is the insulator's conduction edge less the channel's. By our own rule, the glass's valence edge passes over one filled level for every 20 anions, which in oxides usually puts it 0.2 to 0.7 eV under the highest, and with nitrogen can put it further. Its conduction edge passes over up to as many empty levels that are spread over fewer than ten atoms.", "run_times": ["r²SCAN and HSE06 on the channel's crystal in our DFT code (8 atoms): 91 s on 16 vCPUs (AMD EPYC).", "melt, quench and vibrations of the glass with PET-MAD, 6 runs (117 atoms): 2,438 to 2,602 s each on 4 vCPUs (AMD EPYC).", "r²SCAN relaxation of the glass in our DFT code, 6 runs (117 atoms): 114 to 294 s each on 16 vCPUs (AMD EPYC, Intel Xeon).", "levels of the glass in our DFT code, once with HSE06 and twice with dielectric-dependent PBE0, 6 runs (117 atoms): 205 to 374 s each on 16 vCPUs (AMD EPYC, Intel Xeon).", "melt and quench of the insulator on the channel with PET-MAD, 10 runs (259 atoms): 709 to 1,507 s each on 16 vCPUs (AMD EPYC, Intel Xeon).", "r²SCAN relaxation of the stack in our DFT code, 10 runs (259 atoms): 212 to 640 s each on 16 vCPUs (AMD EPYC, Intel Xeon)."]}